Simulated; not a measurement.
{"formula": "PbYInBr6", "space_group": "P-31c", "property": "electric field gradients and quadrupole couplings", "method": {"name": "r²SCAN+rVV10", "program": "dft", "known_error": "In our tests on 74 crystals, 83 quadrupole couplings of various elements lay typically 10% from the measured ones, and within 25% four times in five, though small ones can be far off."}, "notes": ["The gradients are for atoms at rest. Vzz is the tensor's principal value of largest size. A coupling is the size of eQVzz/h, for the isotope's tabulated quadrupole moment Q (Stone, IAEA, INDC(NDS)-0833, 2021).", "Spin–orbit coupling is left out, which can move the gradients at and beside Pb and In. In our tests it moved some heavy elements' by next to nothing, and Bi's in Bi₂Se₃ by over half.", "We haven't compared a gradient at Pb with measurement, so the known error doesn't cover it.", "The remaining notes are on the crystal's structure and ground state.", "The gap of a halide in r²SCAN+rVV10 is typically 25 to 35% too narrow, by our tests.", "With spin–orbit coupling a gap in r²SCAN+rVV10 is usually too narrow, so it needn't be nearer the real one than the gap without."], "values": {"sites": {"Pb": {"Vzz_1e21_V_per_m2": 3.31, "asymmetry": 0.0}, "Y": {"Vzz_1e21_V_per_m2": -0.137, "asymmetry": 0.0}, "In": {"Vzz_1e21_V_per_m2": 0.74, "asymmetry": 0.0, "isotope": "115In", "quadrupole_coupling_size_MHz": 13.9, "highest_NQR_line_MHz": 2.31}, "Br": {"Vzz_1e21_V_per_m2": -12.0, "asymmetry": 0.25, "Vzz_axis": "at 82° to its shortest bond (to Y)", "isotope": "79Br", "quadrupole_coupling_size_MHz": 89.7, "highest_NQR_line_MHz": 45.3}}}, "structure": {"cell": {"a": 7.541, "c": 13.361}, "sites": [["Pb", "2c", "1/3", "2/3", 0.25], ["Y", "2d", "2/3", "1/3", 0.25], ["In", "2b", 0, 0, 0], ["Br", "12i", 0.0221, 0.3759, 0.6277]], "relaxed_in": "r²SCAN+rVV10", "starting_structure": "a calculated one from the Alexandria database"}, "ground_state": {"method": "r²SCAN+rVV10", "program": "dft", "energy_above_hull_meV_per_atom": 36, "magnetic_order": "none"}, "notes_on_the_results": {"notes": ["By Löwdin's projections, Br's p orbital along the axis of Vzz holds 1.89 electrons, and the two across it 1.75 each on average. These counts move charge from anions to cations, so they compare only between sites with like neighbours, and to about 0.03 electron. In our tests an imbalance of under 0.2 electron followed the gradient poorly."]}, "run_times": {"this_property": ["r²SCAN+rVV10 single point with electric field gradients (18 atoms, 75 k-points): 12 s on 16 vCPUs (Intel Xeon).", "r²SCAN+rVV10 single point (18 atoms, 75 k-points): 20 s on 16 vCPUs (Intel Xeon).", "Together these used 8.5 vCPU-minutes."]}}